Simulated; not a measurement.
{"formula": "SrPo", "space_group": "Fm-3m", "property": "dielectric response", "method": {"name": "r²SCAN perturbation theory for the field, and r²SCAN+rVV10 finite displacements for the vibrations, at 0 K", "program": "dft", "known_error": "In our tests against measurements, in r²SCAN, electronic permittivities of main-group and closed-shell compounds were typically 4% too high (65 crystals), and static ones under 20 were 4% off (85, mostly measured at room temperature), but no tested crystal had Po."}, "notes": ["The indices and the reflectance, at normal incidence, hold well below the gap and above the vibrations, and the polarisability is by Clausius and Mossotti's relation.", "The listed frequencies are harmonic, at Γ and transverse, with each degenerate set given once. Stability away from Γ wasn't calculated.", "The values leave out spin–orbit coupling.", "The remaining notes are on the crystal's structure and ground state.", "Rough estimates, from structures that learned potentials relaxed, put some other structures of this formula higher, and DFT didn't calculate them.", "Nearly all the compounds of Po from which the hull is built are copies of like elements' compounds, so a missing competing phase is likelier than usual.", "Without spin–orbit coupling, the gap in r²SCAN+rVV10 of a compound of Pb, Bi or Po can be far wider than the real one, as it is in PbTe and Bi₂Te₃.", "With spin–orbit coupling a gap in r²SCAN+rVV10 is usually too narrow, so it needn't be nearer the real one than the gap without."], "values": {"static_permittivity": 11.0, "electronic_permittivity": 6.16, "ionic_permittivity": 4.82, "refractive_index": 2.48, "principal_refractive_indices": [2.481, 2.481, 2.481], "birefringence": 0.0, "reflectance_below_the_gap": 0.181, "electronic_polarisability_Å3_per_formula_unit": 11.9, "static_permittivity_tensor": [[11.0, 0, 0], [0, 11.0, 0], [0, 0, 11.0]], "electronic_permittivity_tensor": [[6.16, 0, 0], [0, 6.16, 0], [0, 0, 6.16]], "born_charges_e": [{"site": "Sr", "mean": 2.36}, {"site": "Po", "mean": -2.36}], "infrared_active_frequencies_cm-1": [108], "permittivity_that_each_adds": [4.82], "other_optical_frequencies_cm-1": [], "highest_polar_longitudinal_frequency_cm-1": 144}, "structure": {"cell": {"a": 6.811}, "sites": [["Sr", "4a", 0, 0, 0], ["Po", "4b", 0.5, 0.5, 0.5]], "relaxed_in": "r²SCAN+rVV10", "starting_structure": "a measured one from the Crystallography Open Database"}, "ground_state": {"method": "r²SCAN+rVV10", "program": "dft", "energy_above_hull_meV_per_atom": 0, "magnetic_order": "none"}, "notes_on_the_results": {"notes": ["The ions' part of the static permittivity comes from the vibration at 108 cm⁻¹, whose kinetic energy is 70% Sr and 30% Po.", "The structure's symmetry forbids piezoelectricity."]}, "run_times": {"this_property": ["r²SCAN+rVV10 finite-difference Γ-point phonons with their ground state (2 atoms, 6×6×6 k-mesh): 20 s on 4 vCPUs (AMD EPYC).", "r²SCAN DFPT permittivity and Born charges with their ground state (2 atoms, 6×6×6 k-mesh, 6×6×6 k-mesh for the field's response in a reduced basis, 10×10×10 k-mesh for the sum of the electric susceptibility): 27 s on 4 vCPUs (AMD EPYC).", "Together these used 3.1 vCPU-minutes."]}}